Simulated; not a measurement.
{"formula": "LiGaSi", "space_group": "F-43m", "property": "Seebeck coefficient against doping and temperature", "of": {"carriers": "electrons"}, "method": {"name": "Boltzmann equation at a constant relaxation time, on r²SCAN's bands with spin–orbit coupling", "program": "The DFT code and BoltzTraP2 26.3.1", "known_error": "In our tests on 18 doped crystals with gaps under 1 eV in r²SCAN, it missed 76 measured coefficients by 24 μV/K in the median, and nine in ten by under 100."}, "notes": ["BoltzTraP2 interpolated the bands from 348 k-points that symmetry leaves distinct, and misses further points near the edges by about 2 meV.", "The undoped values hang on the gap, and the coefficient above all on the assumption that electrons and holes have the same relaxation time. At 300 K they hold only for a perfect crystal, since a real one's defects can outnumber so few carriers.", "Each mass is that of one parabolic band with as many electrons and the same conductivity or Seebeck coefficient. Those are of the electrons alone, and count the undoped crystal's own among them.", "While one sign of carrier conducts, the coefficient depends on how the relaxation time changes with energy, and not on its length. The second set of values has scattering in proportion to the density of states, which in doped crystals missed measurements by more, nearly always falling short, and sometimes had the wrong sign.", "Doping only moves the Fermi level in the static crystal's bands, which is crude at 10²¹ per cm³. Phonon drag and polarons are left out, and whether the crystal can be so doped or so heated isn't calculated.", "The remaining notes are on the crystal's structure and ground state.", "A real form can lie above another if it is made at high pressure or temperature. DFT can also misrank two forms, as r²SCAN puts rutile above anatase, and hcp Co above bcc."], "caution": "Some of these results are doubtful; see the notes after them.", "values": {"net_doping_per_cm3": [1e+18, 1e+19, 1e+20, 1e+21], "seebeck_coefficient_microvolt_per_K": {"300 K": [-479, -290, -118, -39], "600 K": [39, -268, -194, -82], "900 K": [71, -14, -229, -125]}, "seebeck_coefficient_with_scattering_by_density_of_states_microvolt_per_K": {"300 K": [-424, -242, -81, -8], "600 K": [105, -188, -140, -24], "900 K": [121, 61, -148, -46]}, "conductivity_over_relaxation_time_1e18_per_ohm_m_s": {"300 K": [0.095, 0.94, 8.9, 69], "600 K": [0.68, 1.1, 8.4, 70], "900 K": [3.3, 3.2, 8.3, 70]}, "undoped_seebeck_coefficient_microvolt_per_K": {"300 K": 132, "600 K": 100, "900 K": 81}, "undoped_seebeck_coefficient_with_scattering_by_density_of_states_microvolt_per_K": {"300 K": 260, "600 K": 150, "900 K": 127}, "undoped_conductivity_over_relaxation_time_1e18_per_ohm_m_s": {"300 K": 0.013, "600 K": 0.7, "900 K": 3.3}, "undoped_carriers_of_each_sign_per_cm3": {"300 K": 5.5e+16, "600 K": 3e+18, "900 K": 1.5e+19}, "fermi_level_above_the_conduction_band_bottom_eV": {"300 K": [-0.08, -0.02, 0.07, 0.32], "600 K": [-0.15, -0.09, 0.04, 0.31], "900 K": [-0.17, -0.14, -0.01, 0.28]}, "conductivity_mass_in_electron_masses": {"300 K": [0.3, 0.3, 0.32, 0.41], "600 K": [0.32, 0.33, 0.34, 0.41], "900 K": [0.35, 0.35, 0.36, 0.4]}, "seebeck_mass_in_electron_masses": {"300 K": [0.94, 0.94, 0.95, 1.3], "600 K": [0.97, 0.97, 0.99, 1.4], "900 K": [1.1, 1.1, 1.1, 1.6]}, "highest_power_factor_over_relaxation_time_1e10_W_per_m_K2_s": {"300 K": 13, "600 K": 47, "900 K": 110}, "doping_at_that_power_factor_per_cm3": {"300 K": 7e+19, "600 K": 1e+21, "900 K": 1e+21}, "seebeck_coefficient_at_that_power_factor_microvolt_per_K": {"300 K": -140, "600 K": -82, "900 K": -125}, "with_a_coefficient_of_at_least_100_microvolt_per_K": {"highest_power_factor_over_relaxation_time_1e10_W_per_m_K2_s": {"600 K": 37}, "doping_at_that_power_factor_per_cm3": {"600 K": 5e+20}, "seebeck_coefficient_at_that_power_factor_microvolt_per_K": {"600 K": -101}}, "gap_of_these_bands_eV": 0.29}, "structure": {"cell": {"a": 5.828}, "sites": [["Li", "4a", 0, 0, 0], ["Ga", "4c", 0.25, 0.25, 0.25], ["Si", "4b", 0.5, 0.5, 0.5]], "relaxed_in": "r²SCAN", "starting_structure": "a calculated one from the Materials Project"}, "ground_state": {"method": "r²SCAN", "program": "dft", "energy_above_hull_meV_per_atom": 44, "magnetic_order": "none"}, "notes_on_the_results": {"notes": ["The undoped crystal's own electrons and holes change the coefficient by 10 μV/K or more up to 10¹⁹ per cm³ at 600 K and up to 10²⁰ at 900 K, and the second set's often at heavier doping and lower temperature too. Those values, of which some even have their sign reversed, hang on the gap, and on giving electrons and holes the same relaxation time. r²SCAN usually makes a gap too narrow. HSE06 gives these bands a gap of 0.54 eV.", "The bands have a gap of 0.29 eV, against a gap of 0.32 eV without spin–orbit coupling.", "Within 0.3 eV of their bottom, the conduction bands have minima at X (3 valleys). Valleys with a barrier of under 15 meV between them count as one.", "The highest power factor is sought among the dopings of 10¹⁷ to 10²¹ per cm³ that give the coefficient the carriers' own sign, and leave the Fermi level within 0.5 eV of the gap. At 600 and 900 K it is still rising at one of those limits. At 600 K its coefficient is under 100 μV/K in size, so the carriers' own conduction of heat would leave a poor thermoelectric.", "The remaining notes are on the crystal's structure and ground state.", "Another structure of this formula, one built by analogy with a form of LiGaGe, in space group P6_3mc, lies 37 meV per atom below the crystal.", "In r²SCAN, a gap as narrow as this crystal's is often half the real one, or less."]}, "run_times": {"this_property": ["r²SCAN+SOC single point with band energies, 4 runs (3 atoms, 7×7×7 k-mesh): from 9 s (bands at 35 k-points) to 13 s (bands at 97 k-points) on 4 vCPUs (Intel Xeon), summing to 46 s.", "BoltzTraP2, band interpolation and Boltzmann transport (3 atoms, 10 bands, 348 irreducible k-points): 23 s on 4 vCPUs (AMD EPYC).", "BoltzTraP2, band interpolation and search for valleys (3 atoms, 10 bands, 348 irreducible k-points): 27 s on 4 vCPUs (AMD EPYC).", "Together these used 6.4 vCPU-minutes."]}}